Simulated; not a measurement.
{"formula": "Sc5BSe4", "space_group": "I4/m", "property": "surface energy and work function", "of": {"face": "(1 0 1)", "terminations": ["Sc, with Se at 0.42 Å beneath it as cut", "Se, with Sc at 0.65 Å beneath it as cut"]}, "method": {"name": "r²SCAN on a slab", "program": "dft", "known_error": "In our r²SCAN tests, work functions were 0.2 eV too low on average and up to 0.7 (37 faces of 16 crystals), and five elements' mean surface energies within 21% of measurement; compounds' are untested."}, "notes": ["The surface stress is rough: in our test on one face of a metal, it went from 0.8 to 1.9 N/m with the mesh and the thickness.", "The cut breaks 18.6 Sc–Se (2.70 to 2.97 Å), 9.3 Sc–Sc (3.57 Å) and 2.3 Sc–B (2.67 Å) bonds per nm², for the two new faces together.", "The slab's two sides differ, so its energy and stress are their means, and any pair of numbers is in the order of the terminations.", "The slab is bare and stoichiometric. A learned potential (PET-OMat) chose its cut and starting positions, from which r²SCAN relaxed it, with its middle held. A reconstruction may have been missed, and no other thickness was tried."], "values": {"mean_surface_energy_J_per_m2": 1.07, "work_function_eV": [2.93, 3.95], "mean_tensile_surface_stress_averaged_over_directions_N_per_m": 0.9, "outer_atoms_move_out_from_slab_middle_A": [{"Sc": -0.5}, {"Se": 0.07}]}, "structure": {"cell": {"a": 8.534, "c": 5.348}, "sites": [["Sc", "2a", 0, 0, 0], ["Sc", "8h", 0.2375, 0.4103, 0], ["B", "2b", 0, 0, 0.5], ["Se", "8h", 0.0937, 0.696, 0]], "relaxed_in": "r²SCAN", "starting_structure": "a calculated one from the Alexandria database", "slab": {"atoms": 30, "thickness_A": 13.6, "surface_cell": {"a": 6.6, "b": 6.6, "gamma": 80.6}}}, "ground_state": {"method": "r²SCAN", "program": "dft", "energy_above_hull_meV_per_atom": 26, "magnetic_order": "none"}, "notes_on_the_results": {"notes": ["Another cut of this face gives 1.07 J/m²."]}, "run_times": {"this_property": ["The learned potential PET-OMat, first guess at the structure, which DFT may not use (10 atoms): 8 s on 4 vCPUs (AMD EPYC).", "The learned potential PET-OMat, screening and relaxations of candidate slabs, 3 runs (at most 112 atoms): from 31 s (1 face) to 3.1 min (14 faces) on 16 vCPUs, summing to 4.5 min.", "r²SCAN relaxation in a fixed cell, 4 runs (cell with vacuum): from 29 s (30 atoms, 49 k-points, 4 steps) to 1.8 min (60 atoms, 18 k-points, 5 steps) on 16 vCPUs, summing to 3.8 min.", "r²SCAN single point, 8 runs: from 24 s (10 atoms, 11×11×11 k-mesh) to 2.5 min (60 atoms, 45 k-points, cell with vacuum) on 16 vCPUs, summing to 7.2 min.", "Together these used 4.2 vCPU-hours.", "These runs were for 4 cuts of its faces together."]}}